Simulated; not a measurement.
{"formula": "Rb4MgAs2", "space_group": "R-3m", "property": "band gap", "method": {"name": "HSE06, without phonons or spin–orbit coupling, but for the values that name the coupling", "program": "dft", "known_error": "In our tests on 27 semiconductors to which it gave under 1 eV, HSE06 missed the measured gap by 0.2 eV on average."}, "notes": ["Coordinates of k are in the reciprocal axes of the conventional cell."], "structure": {"cell": {"a": 6.062, "c": 28.176}, "sites": [["Rb", "6c", 0, 0, 0.2094], ["Rb", "6c", 0, 0, 0.394], ["Mg", "3a", 0, 0, 0], ["As", "6c", 0, 0, 0.0871]], "relaxed_in": "r²SCAN+rVV10", "starting_structure": "a calculated one from the Alexandria database"}, "values": {"band_gap_eV": 0.91, "gap_type": "indirect", "valence_top_at": "zone-boundary point k = (0.5, 0, 0.5)", "conduction_bottom_at": "Γ", "least_direct_gap_eV": 1.09, "least_direct_gap_at": "Γ", "band_gap_with_spin_orbit_eV": 0.91}, "ground_state": {"method": "r²SCAN+rVV10", "program": "dft", "energy_above_hull_meV_per_atom": 78, "band_gap_eV": 0.6, "magnetic_order": "none"}, "notes_on_the_results": {"notes": ["Spin–orbit coupling doesn't change the gap in r²SCAN on this structure, and so is taken not to change HSE06's."]}, "run_times": {"this_property": ["HSE06 single point with band energies (7 atoms, 49 k-points, bands at 3 k-points): 24 s on 16 vCPUs (Intel Xeon).", "r²SCAN single point, 2 runs (7 atoms): 6 s (32 k-points) and 16 s (196 k-points) on 4 vCPUs (Intel Xeon).", "r²SCAN single point with band energies, 2 runs (7 atoms, 108 k-points): 12 s (bands at 16 k-points) and 24 s (bands at 49 k-points) on 4 vCPUs (Intel Xeon).", "r²SCAN+SOC single point with band energies (7 atoms, 49 k-points, with a search for the band edges over many further k-points): 12 s on 16 vCPUs (Intel Xeon).", "Together these used 13 vCPU-minutes.", "Of these, the runs added for a study of the band edges with spin–orbit coupling (methods run: r²SCAN, r²SCAN+SOC) used 7.1 vCPU-minutes.", "A calculation may also rest on runs that weren't added for it."]}}